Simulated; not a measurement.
{"material": "amorphous SiO₂/largely crystalline HfO₂ with an oxide layer of 75% Ce and 25% Sc", "family": "dipole layers between amorphous silica and largely crystalline hafnia", "design": {"dopant": "Ce", "codopant": "Sc", "share": 25}, "added_cations_1e14_per_cm2": {"Ce": 5.44, "Sc": 1.81}, "method": "Learned potentials made this structure. NEP89 quenched the two films, and PET-MAD relaxed them, and then, with every mass set to 25 u, melted the middle of the stack at 5000 K, held it at 3200 K for 4.5 ps, cooled it to 1400 K in 9 ps and then to 100 K, and relaxed it. r²SCAN at 500 eV (PAW, Γ point, dipole correction) then relaxed it for up to 12 steps, towards 0.12 eV/Å. Atoms tagged 0 stayed where the potentials put them, and those tagged 2 moved as one body. The undoped stacks' and crystalline oxides' values were calculated beforehand in the DFT code, with the same PAW files. A threshold shift is the vacuum step of a blank, which is the same stack with a layer of HfO₂, less this stack's.", "check_against_measurements": "This method missed its check: for six elements, differences between mean shifts were 0.32 V off, where 0.25 was allowed and predicting no change gives 0.44. That supports a large change's direction, and not its size. The other quantities are unchecked. No measured shift was compared for Ce. Measured with Sc alone, in other stacks: −0.05 V for a whole film of its oxide, with fixed charge taken out (Adachi et al., ECS Transactions 11(4), 157, 2007).", "limits": "There is no silicon channel, gate metal or fixed charge, and the layer was put at the interface by hand. The potentials have no explicit long-range electrostatics. PET-MAD's energies favour large dipoles more than r²SCAN's do, so it probably exaggerates differences between layers. The slab's free faces can set its gap. The melt's height is fixed by an assumed volume for each oxide, which the added thickness mostly repeats.", "note": "This is one small glass. Its step scatters from glass to glass by 0.6 to 1.2 V, depending on the layer, so only the mean of many is a prediction. A state's shares are as the DFT code divides it among the atoms, and another division would give other shares.", "zero_of_the_shifts": "The blank only adds HfO₂ to HfO₂, which should shift nothing, yet its vacuum step lies 0.26 ± 0.05 V from that of the stack with no layer, for an unknown cause. So the zero of these shifts is unsure by about that much, and those from the blank were mostly more negative than the measured ones.", "threshold_shift_of_all_cells_V": {"mean": -0.376, "standard_error": 0.057, "cells": 125, "mean_from_the_stack_with_no_layer": -0.111}, "r2SCAN": {"vacuum_step_hafnia_less_silica_eV": -1.01, "slab_gap_eV": 1.324, "highest_filled_state_shares": {"O": 0.82, "Si": 0.01, "Hf": 0.0, "Sc": 0.01, "Ce": 0.16}, "lowest_empty_state_shares": {"O": 0.04, "Si": 0.0, "Hf": 0.0, "Sc": 0.0, "Ce": 0.96}, "threshold_shift_V": -0.575, "largest_force_left_eV_per_angstrom": 0.241, "dopants": {"Ce": {"effective_coordination_number": 4.59, "oxygen_bond_angstrom": 2.2, "share_of_its_oxygens_on_Si": 0.52, "share_of_its_oxygens_on_Hf": 0.4}, "Sc": {"effective_coordination_number": 4.42, "oxygen_bond_angstrom": 2.062, "share_of_its_oxygens_on_Si": 0.7, "share_of_its_oxygens_on_Hf": 0.1}}, "Si_O_Si_bridges": 39, "oxygens_on_one_Si": 18, "O_O_bonds": 0}, "structure_from_the_learned_potentials": {"cell_angstrom": [10.5, 10.5, 29.0], "elements": "O O Si O O O O Si O O O Si O O O Si O Si Si O O O O O O O Si O Si Si O O O Si O O Si O Si O Si O O O O Si O O Si O Si O O O O Si O O Si O O Si Si O O Si Si O Si Si O O O Hf O Hf O Hf Hf Hf Hf Hf O O O O O Hf O O O O O O O Hf O Hf O Hf O Hf O O Hf O Hf O Hf O O O Hf O O O O Hf O O O O O Hf O Hf Hf O O O Hf O Hf O O O O Hf O Hf O O O O O O Sc O O Ce Ce O O O Ce O O O Ce O O O Ce Sc O Ce O", "tags": "01110110011110011111010011011001010100000110011000001100011110110000110111122212122222121112121122212221112212111122212212121121121111112222212111111111111111111111111", "positions_angstrom": [[8.967, 6.445, 8.068], [1.095, 1.93, 12.095], [10.431, 2.878, 15.187], [5.026, 6.72, 9.674], [9.405, 0.626, 7.954], [7.751, 7.197, 10.104], [9.283, 5.04, 10.218], [9.169, 3.607, 6.2], [5.308, 5.463, 5.241], [5.494, 4.765, 18.293], [9.881, 4.175, 14.309], [4.722, 6.949, 11.27], [2.047, 9.761, 12.273], [7.286, 8.563, 7.832], [1.901, 3.538, 7.481], [10.293, 1.037, 11.87], [7.966, 0.007, 10.208], [2.046, 4.362, 8.878], [9.374, 10.372, 9.378], [2.689, 9.681, 9.603], [4.008, 9.13, 7.321], [3.643, 4.686, 8.994], [6.119, 5.39, 7.673], [0.86, 5.498, 8.742], [3.303, 7.84, 11.289], [4.483, 5.694, 12.188], [3.455, 10.267, 8.317], [7.342, 4.992, 11.887], [3.12, 9.446, 11.139], [6.698, 5.622, 6.122], [3.082, 10.198, 5.159], [0.003, 0.384, 10.391], [2.336, 0.606, 7.493], [7.49, 1.04, 11.383], [7.866, 4.524, 5.774], [10.218, 0.01, 13.12], [9.377, 0.523, 6.328], [7.292, 7.122, 5.766], [1.704, 3.716, 5.879], [3.676, 7.601, 5.026], [1.979, 0.696, 5.898], [4.536, 10.3, 11.338], [4.06, 5.193, 15.573], [3.804, 6.419, 7.205], [4.608, 0.813, 8.839], [2.3, 2.88, 11.542], [6.213, 1.824, 10.727], [8.884, 2.026, 5.875], [8.414, 7.812, 8.743], [9.402, 3.874, 7.785], [4.685, 5.792, 8.396], [0.396, 0.261, 5.75], [1.648, 3.634, 10.256], [5.998, 3.907, 14.359], [2.661, 4.949, 5.316], [9.754, 5.168, 8.69], [0.123, 4.007, 5.517], [9.088, 1.914, 15.106], [8.558, 7.212, 13.728], [9.121, 6.87, 12.214], [5.797, 7.962, 11.956], [7.172, 8.71, 6.198], [8.273, 5.985, 11.077], [3.507, 2.06, 10.831], [8.358, 9.813, 5.829], [4.127, 9.036, 5.704], [3.829, 6.07, 5.623], [2.122, 2.226, 5.322], [3.536, 8.208, 15.229], [4.758, 1.191, 10.42], [5.762, 9.239, 5.532], [9.632, 8.8, 9.09], [7.343, 9.734, 16.298], [7.43, 3.375, 18.495], [9.287, 4.787, 18.447], [3.893, 9.523, 22.44], [0.392, 5.642, 23.92], [2.14, 1.686, 23.543], [3.996, 8.702, 18.518], [7.389, 4.279, 22.45], [5.687, 6.078, 19.771], [2.142, 6.938, 23.548], [9.131, 5.689, 21.968], [7.393, 8.086, 23.974], [9.129, 0.438, 21.956], [0.391, 8.084, 23.97], [3.902, 9.828, 20.314], [0.391, 4.276, 22.445], [7.385, 9.837, 20.136], [5.545, 9.97, 18.27], [7.798, 8.622, 13.792], [5.644, 8.408, 22.159], [3.219, 8.107, 16.786], [2.14, 5.688, 21.964], [3.708, 7.102, 19.77], [0.452, 8.702, 18.408], [7.388, 2.834, 23.972], [7.39, 9.525, 22.44], [9.138, 3.162, 22.156], [9.149, 6.022, 19.96], [9.14, 8.408, 22.156], [0.39, 9.524, 22.441], [7.385, 0.392, 23.914], [0.424, 4.545, 20.353], [7.264, 8.723, 18.098], [0.352, 9.786, 20.288], [9.137, 1.688, 23.542], [5.639, 3.162, 22.158], [2.146, 0.707, 19.868], [5.642, 5.69, 21.966], [9.96, 7.467, 14.514], [9.119, 2.166, 18.305], [0.444, 3.275, 18.599], [2.189, 4.633, 18.398], [3.892, 0.389, 23.913], [2.142, 3.159, 22.153], [0.391, 2.832, 23.965], [9.101, 0.687, 19.803], [5.638, 0.439, 21.954], [3.891, 8.083, 23.97], [7.351, 4.63, 20.224], [2.141, 8.409, 22.156], [7.985, 7.105, 17.014], [5.642, 6.938, 23.552], [7.415, 1.876, 20.087], [3.878, 3.304, 18.739], [5.639, 1.684, 23.543], [6.978, 0.546, 12.829], [3.911, 4.59, 20.346], [0.383, 0.391, 23.913], [5.702, 0.78, 19.838], [2.558, 7.27, 14.324], [2.104, 5.859, 19.913], [1.515, 5.812, 12.465], [5.604, 7.416, 18.144], [0.387, 1.789, 20.056], [7.388, 5.642, 23.93], [9.14, 6.939, 23.552], [3.888, 2.831, 23.972], [3.891, 4.275, 22.447], [2.138, 0.436, 21.96], [0.431, 7.133, 19.8], [3.891, 5.641, 23.922], [7.542, 7.165, 19.746], [2.209, 2.127, 18.324], [5.645, 2.273, 18.317], [3.281, 5.23, 13.634], [3.909, 1.863, 20.158], [1.253, 2.058, 14.814], [9.5, 5.77, 16.304], [5.764, 9.349, 13.517], [8.856, 1.91, 11.753], [7.562, 4.23, 16.601], [5.106, 7.739, 14.937], [9.084, 10.154, 15.263], [0.288, 7.119, 17.236], [2.883, 3.516, 12.856], [3.557, 9.747, 14.611], [5.895, 5.672, 16.06], [0.218, 3.649, 16.6], [7.79, 5.996, 14.455], [0.589, 9.916, 15.639], [7.744, 3.696, 13.676], [1.685, 0.279, 14.194], [2.147, 9.762, 18.408], [1.017, 7.574, 12.75], [9.228, 9.696, 18.211]]}, "structure_after_r2SCAN": {"cell_angstrom": [10.5, 10.5, 29.0], "elements": "O O Si O O O O Si O O O Si O O O Si O Si Si O O O O O O O Si O Si Si O O O Si O O Si O Si O Si O O O O Si O O Si O Si O O O O Si O O Si O O Si Si O O Si Si O Si Si O O O Hf O Hf O Hf Hf Hf Hf Hf O O O O O Hf O O O O O O O Hf O Hf O Hf O Hf O O Hf O Hf O Hf O O O Hf O O O O Hf O O O O O Hf O Hf Hf O O O Hf O Hf O O O O Hf O Hf O O O O O O Sc O O Ce Ce O O O Ce O O O Ce O O O Ce Sc O Ce O", "tags": "01110110011110011111010011011001010100000110011000001100011110110000110111122212122222121112121122212221112212111122212212121121121111112222212111111111111111111111111", "positions_angstrom": [[8.967, 6.445, 8.068], [1.145, 1.976, 12.067], [10.402, 3.041, 15.039], [5.015, 6.748, 9.664], [9.405, 0.626, 7.954], [7.705, 7.185, 10.068], [9.26, 5.006, 10.199], [9.169, 3.607, 6.2], [5.308, 5.463, 5.241], [5.701, 5.135, 18.057], [9.837, 4.235, 14.048], [4.766, 7.012, 11.267], [1.982, 9.738, 12.258], [7.286, 8.563, 7.832], [1.901, 3.538, 7.481], [10.3, 1.152, 11.839], [7.958, 0.07, 10.225], [2.051, 4.367, 8.876], [9.362, 10.398, 9.39], [2.691, 9.693, 9.612], [4.008, 9.13, 7.321], [3.648, 4.686, 8.986], [6.119, 5.39, 7.673], [0.86, 5.498, 8.742], [3.33, 7.883, 11.284], [4.503, 5.756, 12.171], [3.455, 10.267, 8.317], [7.308, 5.048, 11.859], [3.11, 9.491, 11.155], [6.698, 5.622, 6.122], [3.082, 10.198, 5.159], [-0.006, 0.421, 10.399], [2.336, 0.606, 7.493], [7.502, 1.155, 11.362], [7.866, 4.524, 5.774], [10.204, 0.191, 13.142], [9.377, 0.523, 6.328], [7.292, 7.122, 5.766], [1.704, 3.716, 5.879], [3.676, 7.601, 5.026], [1.979, 0.696, 5.898], [4.5, 10.376, 11.376], [4.021, 5.299, 15.736], [3.804, 6.419, 7.205], [4.608, 0.813, 8.839], [2.359, 2.933, 11.546], [6.204, 1.887, 10.694], [8.884, 2.026, 5.875], [8.414, 7.812, 8.743], [9.402, 3.874, 7.785], [4.685, 5.792, 8.396], [0.396, 0.261, 5.75], [1.665, 3.722, 10.302], [5.807, 4.286, 14.233], [2.661, 4.949, 5.316], [9.754, 5.168, 8.69], [0.123, 4.007, 5.517], [9.048, 2.075, 15.078], [8.649, 7.409, 13.51], [9.199, 6.891, 12.055], [5.786, 8.056, 11.99], [7.172, 8.71, 6.198], [8.261, 5.982, 11.021], [3.508, 2.126, 10.739], [8.358, 9.813, 5.829], [4.127, 9.036, 5.704], [3.829, 6.07, 5.623], [2.122, 2.226, 5.322], [3.462, 8.301, 15.158], [4.756, 1.229, 10.404], [5.762, 9.239, 5.532], [9.608, 8.816, 9.128], [7.132, 9.904, 15.828], [7.554, 3.744, 18.273], [9.35, 5.158, 18.186], [4.005, 9.989, 22.122], [0.503, 6.107, 23.602], [2.252, 2.152, 23.225], [4.085, 9.1, 18.293], [7.5, 4.745, 22.132], [5.776, 6.472, 19.526], [2.253, 7.404, 23.23], [9.243, 6.155, 21.65], [7.505, 8.552, 23.656], [9.241, 0.904, 21.639], [0.503, 8.55, 23.652], [4.012, 10.277, 20.014], [0.502, 4.741, 22.127], [7.519, 10.251, 19.831], [5.657, 10.341, 18.0], [7.95, 8.846, 13.495], [5.756, 8.874, 21.841], [3.109, 8.25, 16.717], [2.252, 6.154, 21.646], [3.833, 7.544, 19.572], [0.622, 9.166, 17.685], [7.5, 3.3, 23.654], [7.502, 9.99, 22.122], [9.249, 3.628, 21.838], [9.291, 6.497, 19.636], [9.252, 8.874, 21.838], [0.502, 9.99, 22.123], [7.497, 0.858, 23.596], [0.511, 5.044, 20.054], [7.344, 9.051, 17.921], [0.449, 10.269, 19.865], [9.248, 2.154, 23.224], [5.751, 3.628, 21.84], [2.221, 1.135, 19.545], [5.754, 6.156, 21.648], [10.071, 7.646, 14.261], [9.253, 2.534, 18.036], [0.553, 3.697, 18.36], [2.26, 5.059, 18.136], [4.004, 0.855, 23.595], [2.254, 3.625, 21.835], [0.503, 3.298, 23.647], [9.252, 1.057, 19.48], [5.75, 0.905, 21.636], [4.003, 8.549, 23.652], [7.468, 5.059, 19.959], [2.253, 8.875, 21.838], [8.183, 7.499, 16.854], [5.754, 7.404, 23.235], [7.515, 2.283, 19.783], [3.969, 3.74, 18.396], [5.751, 2.15, 23.225], [6.984, 0.728, 12.832], [4.043, 5.025, 20.012], [0.495, 0.857, 23.595], [5.785, 1.216, 19.516], [2.6, 7.287, 14.236], [2.169, 6.358, 19.591], [1.641, 5.622, 12.529], [5.68, 7.78, 17.875], [0.497, 2.27, 19.818], [7.5, 6.108, 23.612], [9.252, 7.405, 23.234], [4.0, 3.297, 23.654], [4.003, 4.741, 22.129], [2.25, 0.902, 21.642], [0.528, 7.595, 19.348], [4.003, 6.107, 23.604], [7.615, 7.602, 19.511], [2.285, 2.549, 18.015], [5.745, 2.666, 17.992], [3.454, 5.147, 13.692], [4.004, 2.307, 19.82], [1.182, 2.125, 14.755], [9.603, 6.044, 16.046], [5.841, 9.474, 13.584], [8.874, 2.021, 11.691], [7.664, 4.472, 16.274], [5.05, 7.882, 14.902], [9.009, 10.358, 15.142], [0.446, 7.386, 16.852], [3.038, 3.44, 12.881], [3.482, 9.832, 14.544], [5.921, 5.925, 15.925], [0.277, 3.959, 16.336], [7.827, 6.277, 14.306], [0.626, 9.993, 15.758], [7.636, 3.862, 13.727], [1.642, 0.348, 14.159], [2.319, 10.21, 18.081], [1.16, 7.418, 12.563], [9.258, 10.067, 17.771]]}, "run_times": ["melt and quench of 2 cells with the learned potential PET-MAD, 64 runs (167 atoms): 2,553 to 7,236 s each on 4 vCPUs (AMD EPYC, Intel Xeon).", "r²SCAN relaxation, 128 runs (167 atoms): 514 to 8,829 s each on 16 vCPUs (AMD EPYC, Intel Xeon).", "HSE06 single point, 4 runs (167 atoms): 463 to 1,348 s each on 16 vCPUs (AMD EPYC, Intel Xeon)."]}